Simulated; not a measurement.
{"formula": "Y4PdAg2Ga", "space_group": "R-3m", "property": "surface energy and work function", "of": {"face": "(0 0 0 1)", "termination": "half a plane of Pd, with Y at 0.98 Å beneath it as cut"}, "method": {"name": "r²SCAN on a slab", "program": "dft", "known_error": "In our r²SCAN tests, work functions were 0.2 eV too low on average and up to 0.7 (37 faces of 16 crystals), and five elements' mean surface energies within 21% of measurement; compounds' are untested."}, "notes": ["The surface stress is rough: in our test on one face of a metal, it went from 0.8 to 1.9 N/m with the mesh and the thickness.", "The cut leaves half of one plane on each side, and a face that ends in a whole plane can have very different values.", "The cut breaks 18.0 Y–Pd (3.04 to 3.08 Å), 13.5 Pd–Ag (3.62 Å), 13.5 Y–Y (3.52 Å) and 9.0 Y–Ag (3.13 Å) bonds per nm², for the two new faces together.", "The slab is bare and stoichiometric. A learned potential (PET-OMat) chose its cut and starting positions, from which r²SCAN relaxed it. A reconstruction may have been missed, and no other thickness was tried."], "values": {"surface_energy_J_per_m2": 1.2, "work_function_eV": 2.93, "tensile_surface_stress_averaged_over_directions_N_per_m": 1.0, "outer_atoms_move_out_from_slab_middle_A": {"Pd": -0.55}}, "structure": {"cell": {"a": 5.059, "c": 24.832}, "sites": [["Y", "6c", 0, 0, 0.1224], ["Y", "6c", 0, 0, 0.373], ["Pd", "3a", 0, 0, 0], ["Ag", "6c", 0, 0, 0.2469], ["Ga", "3b", 0, 0, 0.5]], "relaxed_in": "r²SCAN", "starting_structure": "a calculated one from the Alexandria database", "slab": {"atoms": 32, "thickness_A": 16.6, "surface_cell": {"a": 5.06, "b": 8.76, "gamma": 90.0}}}, "ground_state": {"method": "r²SCAN", "program": "dft", "energy_above_hull_meV_per_atom": 23, "magnetic_order": "none"}, "notes_on_the_results": {"notes": ["Another cut of this face gives 1.22 J/m², as the mean of its two sides.", "Another cut of this face gives 1.2 J/m², as the mean of its two sides."]}, "run_times": {"this_property": ["The learned potential PET-OMat, first guess at the structure, which DFT may not use (8 atoms): 9 s on 4 vCPUs (AMD EPYC).", "The learned potential PET-OMat, screening and relaxations of candidate slabs, 3 runs (at most 112 atoms): from 33 s (1 face) to 3.9 min (15 faces) on 16 vCPUs, summing to 5.1 min.", "r²SCAN relaxation in a fixed cell, 6 runs (cell with vacuum): from 25 s (16 atoms, 64 k-points, 5 steps) to 2.5 min (32 atoms, 40 k-points, 5 steps) on 16 vCPUs, summing to 9.2 min.", "r²SCAN single point, 10 runs: from 9 s (16 atoms, 121 k-points, cell with vacuum) to 2.8 min (16 atoms, 704 k-points) on 16 vCPUs, summing to 17 min.", "r²SCAN single point (8 atoms, 968 k-points): 53 s on 4 vCPUs (AMD EPYC).", "Together these used 8.4 vCPU-hours.", "These runs were for 6 cuts of its faces together."]}}